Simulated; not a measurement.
{"formula": "Hf5Co2Au", "space_group": "I4/mcm", "property": "Bader charges", "method": {"name": "r²SCAN, with Bader's analysis of the density", "program": "our DFT code", "known_error": "In our tests on over 100 crystals, our DFT code's and VASP's mean charges of an element differed by 0.01 e in the median, and by about 0.3 e at most, in perchlorates, where our DFT code's match a calculation with all the electrons."}, "notes": ["Sites are numbered by element in the order of the structure's list, and are given only where an element's atoms differ by 0.05 e or more.", "A Bader charge is not an oxidation state: in a salt it's usually smaller, and in an alloy it also counts how the atoms share the space.", "Our own script averages the atoms' charges, and gives any maximum of the density on a bond between two like atoms of a non-metal or metalloid to those atoms.", "Electrons between the atoms, as in an electride, count as an atom's unless the density has a maximum there.", "The values leave out spin–orbit coupling.", "The remaining notes are on the crystal's structure and ground state.", "r²SCAN puts the magnetic metals Cr, Fe and Co too low in energy beside many of their compounds, so one that has been made can seem unstable, most of all where that element is among its competing phases."], "values": {"mean_charges_e": {"Hf": 1.25, "Co": -1.96, "Au": -2.31}, "charges_of_unlike_sites_e": {"Hf1": 1.35, "Hf2": 1.22}, "mean_basin_volumes_Å3": {"Hf": 15.8, "Co": 19.5, "Au": 28.2}}, "structure": {"cell": {"a": 7.17, "c": 11.392}, "sites": [["Hf", "4c", 0, 0, 0], ["Hf", "16l", 0.1549, 0.6549, 0.1387], ["Co", "8h", 0.3686, 0.8686, 0], ["Au", "4a", 0, 0, 0.25]], "relaxed_in": "r²SCAN", "starting_structure": "a calculated one from the Alexandria database"}, "ground_state": {"method": "r²SCAN", "program": "our DFT code", "energy_above_hull_meV_per_atom": 91, "magnetic_order": "none"}, "run_times": {"this_property": ["Our DFT code, r²SCAN single point with Bader charges (16 atoms, 300 k-points): 43 s on 4 vCPUs (AMD EPYC)."]}}